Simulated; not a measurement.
{"formula": "FeBeSi", "space_group": "Fdd2", "property": "band gap", "method": {"name": "HSE06, without phonons or spin–orbit coupling, but for the values that name the coupling", "program": "dft", "known_error": "In our tests on eight compounds of Cr, Fe, Co or Ni without moments, HSE06's gap was always wider than the measured one, by 0.5 to 2.3 eV, about as much as it lay above plain r²SCAN's."}, "notes": ["Coordinates of k are in the reciprocal axes of the conventional cell."], "values": {"band_gap_eV": 1.53, "gap_type": "indirect", "valence_top_at": "Γ", "conduction_bottom_at": "zone-boundary point k = (0.5, 0.5, 0.5)", "least_direct_gap_eV": 1.64, "least_direct_gap_at": "zone-boundary point k = (0.5, 0.5, 0.5)", "band_gap_with_spin_orbit_eV": 1.52}, "structure": {"cell": {"a": 4.142, "b": 7.776, "c": 7.131}, "sites": [["Fe", "8a", 0, 0, 0], ["Be", "8a", 0, 0, 0.3263], ["Si", "8a", 0, 0, 0.6627]], "relaxed_in": "r²SCAN", "starting_structure": "a calculated one from the Alexandria database"}, "ground_state": {"method": "r²SCAN", "program": "dft", "energy_above_hull_meV_per_atom": 0, "band_gap_eV": 0.94, "magnetic_order": "none"}, "notes_on_the_results": {"notes": ["The gap with spin–orbit coupling is HSE06's, less the 0.01 eV that the coupling takes from the gap in r²SCAN on this structure."]}, "run_times": {"this_property": ["HSE06 single point with band energies (6 atoms, 256 k-points, bands at 6 k-points): 9 s on 16 vCPUs (AMD EPYC).", "r²SCAN+SOC single point with band energies (6 atoms, 256 k-points, with a search for the band edges over many further k-points): 7 s on 16 vCPUs (Intel Xeon).", "Together these used 4.3 vCPU-minutes.", "Of these, the runs added for a study of the band edges with spin–orbit coupling (methods run: r²SCAN+SOC) used 1.9 vCPU-minutes.", "A calculation may also rest on runs that weren't added for it."]}}